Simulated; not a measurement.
{"formula": "Ba4SnSb4", "space_group": "P4_2/nmc", "property": "phonon spectrum", "method": {"name": "harmonic phonons by finite displacements in r²SCAN+rVV10", "program": "The DFT code for the forces and phonopy 4.13 for the interpolation, with our own scripts for the force constants and sums", "known_error": "In our tests of r²SCAN on insulators without moments, the highest optical frequency at Γ, without any longitudinal shift, was typically 1.3% from the measured one (91 crystals) and the entropy at 298 K 1.2% (62), with nine in ten within about 6 and 4%, but one soft polar mode was 30% too low."}, "notes": ["The force constants are from frozen waves at 6 distinct wavevectors, on a superlattice that is at least 14 Å across.", "The band gap in r²SCAN+rVV10 is too small for Born charges, so the LO–TO splitting is left out near Γ, and the top of each band of modes may be too low. So may the highest frequency, and any gap between the bands may be too wide or not be real.", "The sums over the modes are given whether or not the crystal survives to each temperature, and leave out anharmonicity and thermal expansion.", "An instability between the calculated wavevectors could be missed, as could a weak one to a uniform strain.", "The Debye temperature is that of a Debye spectrum with the same mean frequency, and can lie far from the usual one, which rests on the sound waves.", "The dispersion's lines are in the reciprocal axes of the conventional cell, and run from Γ up to the wave that doubles the primitive cell. A point with * is interpolated, which is least sure for the lowest branches, and can make a real mode imaginary. Without the LO–TO splitting, its longitudinal modes may be too low at ζ = 0, and any interpolated point is less sure.", "The values leave out spin–orbit coupling.", "The remaining notes are on the crystal's structure and ground state.", "With spin–orbit coupling a gap in r²SCAN+rVV10 is usually too narrow, so it needn't be nearer the real one than the gap without."], "caution": "Some of these results are doubtful; see the notes after them.", "values": {"has_imaginary_modes": false, "highest_frequency_cm-1": 179, "optical_frequencies_at_gamma_cm-1": [36, 39, 39, 39, 47, 47, 56, 57, 58, 58, 59, 59, 60, 60, 61, 68, 73, 74, 75, 75, 79, 79, 81, 81, 85, 85, 85, 85, 88, 88, 88, 90, 90, 90, 96, 96, 96, 97, 98, 98, 100, 102, 108, 138, 141, 171, 171, 171, 171, 172, 176], "frequencies_at_zone_boundary_cm-1": {"M": [24, 24, 28, 28, 42, 42, 42, 42, 55, 55, 57, 57, 59, 59, 64, 64, 65, 65, 71, 71, 71, 71, 77, 77, 78, 78, 81, 81, 81, 81, 88, 88, 89, 89, 91, 91, 92, 92, 99, 99, 102, 102, 103, 103, 104, 104, 140, 140, 170, 170, 170, 170, 179, 179], "X": [24, 24, 36, 36, 44, 44, 48, 48, 50, 50, 50, 50, 56, 56, 60, 60, 62, 62, 70, 70, 71, 71, 76, 76, 80, 80, 83, 83, 85, 85, 88, 88, 90, 90, 93, 93, 93, 93, 94, 94, 96, 96, 104, 104, 111, 111, 140, 140, 171, 171, 171, 171, 178, 178], "Z": [30, 30, 36, 36, 45, 45, 46, 46, 50, 50, 52, 52, 61, 61, 62, 62, 62, 62, 70, 70, 72, 72, 74, 74, 78, 78, 82, 82, 86, 86, 87, 87, 94, 94, 94, 94, 96, 96, 97, 97, 100, 100, 108, 108, 113, 113, 141, 141, 170, 170, 172, 172, 175, 175], "R": [40, 40, 43, 43, 44, 44, 47, 47, 52, 52, 54, 54, 56, 56, 59, 59, 64, 64, 67, 67, 72, 72, 77, 77, 79, 79, 83, 83, 86, 86, 88, 88, 90, 90, 92, 92, 92, 92, 98, 98, 103, 103, 108, 108, 109, 109, 140, 140, 170, 170, 173, 173, 175, 175], "A": [43, 43, 43, 43, 48, 48, 49, 49, 51, 51, 51, 51, 53, 53, 58, 58, 68, 68, 68, 68, 79, 79, 79, 79, 79, 79, 80, 80, 82, 82, 82, 82, 93, 93, 96, 96, 96, 96, 102, 102, 102, 102, 104, 104, 104, 104, 141, 141, 171, 171, 174, 174, 174, 174]}, "dispersion_cm-1": {"(ζ, 0, 0)": {"ζ = 0": [0, 0, 0, 36, 39, 39, 39, 47, 47, 56, 57, 58, 58, 59, 59, 60, 60, 61, 68, 73, 74, 75, 75, 79, 79, 81, 81, 85, 85, 85, 85, 87, 87, 88, 90, 90, 90, 96, 96, 96, 97, 98, 98, 100, 102, 108, 138, 141, 171, 171, 171, 171, 172, 176], "ζ = 1/4*": [13, 19, 25, 34, 39, 42, 45, 46, 48, 50, 55, 56, 57, 58, 59, 61, 64, 66, 67, 70, 71, 73, 75, 78, 79, 81, 81, 83, 84, 85, 86, 87, 88, 90, 91, 92, 92, 95, 95, 96, 96, 97, 100, 106, 106, 107, 138, 141, 171, 171, 171, 172, 174, 178], "ζ = 1/2": [24, 24, 36, 36, 44, 44, 48, 48, 50, 50, 50, 50, 56, 56, 60, 60, 62, 62, 70, 70, 71, 71, 76, 76, 80, 80, 83, 83, 85, 85, 88, 88, 90, 90, 93, 93, 93, 93, 94, 94, 96, 96, 104, 104, 111, 111, 140, 140, 171, 171, 171, 171, 178, 178]}, "(ζ, ζ, 0)": {"ζ = 0": [0, 0, 0, 36, 39, 39, 39, 47, 47, 56, 57, 58, 58, 59, 59, 60, 60, 61, 68, 73, 74, 75, 75, 79, 79, 81, 81, 85, 85, 85, 85, 87, 87, 88, 90, 90, 90, 96, 96, 96, 97, 98, 98, 100, 102, 108, 138, 141, 171, 171, 171, 171, 172, 176], "ζ = 1/4*": [16, 17, 31, 41, 42, 42, 44, 45, 48, 50, 51, 54, 56, 59, 60, 63, 66, 66, 68, 68, 71, 72, 76, 77, 80, 81, 81, 81, 82, 84, 86, 88, 89, 90, 91, 92, 92, 92, 96, 97, 99, 101, 104, 104, 106, 106, 138, 141, 171, 171, 171, 171, 175, 178], "ζ = 1/2": [24, 24, 28, 28, 42, 42, 42, 42, 55, 55, 57, 57, 59, 59, 64, 64, 65, 65, 71, 71, 71, 71, 77, 77, 78, 78, 81, 81, 81, 81, 88, 88, 89, 89, 91, 91, 92, 92, 99, 99, 102, 102, 103, 103, 104, 104, 140, 140, 170, 170, 170, 170, 179, 179]}, "(0, 0, ζ)": {"ζ = 0": [0, 0, 0, 36, 39, 39, 39, 47, 47, 56, 57, 58, 58, 59, 59, 60, 60, 61, 68, 73, 74, 75, 75, 79, 79, 81, 81, 85, 85, 85, 85, 87, 87, 88, 90, 90, 90, 96, 96, 96, 97, 98, 98, 100, 102, 108, 138, 141, 171, 171, 171, 171, 172, 176], "ζ = 1/4*": [18, 18, 37, 40, 40, 40, 42, 47, 47, 49, 49, 53, 60, 61, 61, 63, 64, 64, 66, 70, 72, 72, 77, 77, 78, 79, 84, 84, 86, 86, 86, 86, 90, 91, 92, 96, 96, 96, 97, 97, 97, 98, 103, 103, 106, 111, 139, 142, 170, 170, 172, 172, 174, 176], "ζ = 1/2": [30, 30, 36, 36, 45, 45, 46, 46, 50, 50, 52, 52, 61, 61, 62, 62, 62, 62, 70, 70, 72, 72, 74, 74, 78, 78, 82, 82, 86, 86, 87, 87, 94, 94, 94, 94, 96, 96, 97, 97, 100, 100, 108, 108, 113, 113, 141, 141, 170, 170, 172, 172, 175, 175]}}, "density_of_states": {"bin_width_cm-1": 10, "percent_of_modes": [0, 1, 2, 4, 10, 11, 10, 11, 14, 14, 10, 1, 0, 1, 2, 0, 0, 11]}, "mean_frequency_cm-1": 87, "mean_frequency_by_element_cm-1": {"Ba": 74, "Sn": 129, "Sb": 88}, "debye_temperature_of_the_mean_frequency_K": 166, "widest_gap_cm-1": 28, "branch_groups": [{"branches": 46, "range_cm-1": [0, 114], "kinetic_energy_percent": {"Ba": 51, "Sb": 43}}, {"branches": 2, "range_cm-1": [138, 142], "kinetic_energy_percent": {"Sb": 93}}, {"branches": 6, "range_cm-1": [170, 179], "kinetic_energy_percent": {"Sn": 58, "Sb": 37}}], "zero_point_energy_meV_per_atom": 16.1, "vibrational_free_energy_meV_per_atom": {"50 K": 14, "100 K": 5, "200 K": -29, "298 K": -74, "600 K": -259, "1000 K": -564}, "vibrational_entropy_J_per_K_mol_atoms": {"50 K": 10.6, "100 K": 23.7, "200 K": 39.7, "298 K": 49.4, "600 K": 66.7, "1000 K": 79.4}, "isochoric_heat_capacity_J_per_K_mol_atoms": {"50 K": 15.5, "100 K": 21.6, "200 K": 24.0, "298 K": 24.5, "600 K": 24.8, "1000 K": 24.9}, "isochoric_specific_heat_at_298_K_J_per_g_K": 0.191, "mean_on_site_force_constant_N_per_m": {"Ba": 50, "Sn": 136, "Sb": 66}, "rms_displacement_along_one_axis_at_298_K_Å": {"Ba": 0.125, "Sn": 0.108, "Sb": 0.123}, "rms_displacement_along_one_axis_at_0_K_Å": {"Ba": 0.044, "Sn": 0.039, "Sb": 0.044}, "rms_displacement_by_axis_at_298_K_Å": {"Ba": {"c": 0.13, "perpendicular to c": 0.123}, "Sn": {"c": 0.104, "perpendicular to c": 0.11}, "Sb": {"c": 0.128, "perpendicular to c": 0.12}}}, "structure": {"origin_choice": 2, "cell": {"a": 10.052, "c": 7.316}, "sites": [["Ba", "8g", 0.25, 0.0156, 0.5587], ["Sn", "2a", 0.75, 0.25, 0.75], ["Sb", "8g", 0.25, 0.5144, 0.0378]], "relaxed_in": "r²SCAN+rVV10", "starting_structure": "a calculated one from the Alexandria database"}, "ground_state": {"method": "r²SCAN+rVV10", "program": "dft", "energy_above_hull_meV_per_atom": 16, "magnetic_order": "none"}, "notes_on_the_results": {"notes": ["With so small a gap the electrons are smeared by 0.15 eV, as a metal's are, which can put some of them across it.", "The zone's boundary is listed only where a wave doubles the cell. The softest mode there has 47% of its kinetic energy on Sb, 43% on Ba and 11% on Sn, and moves the atoms mostly along c.", "The remaining notes are on the crystal's structure and ground state.", "In r²SCAN+rVV10, a gap as narrow as this crystal's is often half the real one, or less.", "Spin–orbit coupling takes the ground state's density of states at the Fermi level from 0.00 to 0.03 per eV per atom."]}, "run_times": {"this_property": ["r²SCAN+rVV10 single point (18 atoms, 64 k-points): 43 s on 4 vCPUs (AMD EPYC).", "r²SCAN+rVV10 single point, 39 runs: from 27 s (18 atoms, 64 k-points) to 1.8 min (36 atoms, 32 k-points) on 16 vCPUs, summing to 35 min.", "phonopy, phonon spectrum and thermal properties from given force constants (18 atoms): 1 s on 4 vCPUs (Intel Xeon).", "phonopy, phonon density of states from given force constants (18 atoms): 3 s on 4 vCPUs (Intel Xeon).", "phonopy, phonon dispersion from given force constants (18 atoms): 2 s on 4 vCPUs (Intel Xeon).", "Together these used 9.4 vCPU-hours."]}}